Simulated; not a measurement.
{"formula": "CoAs3", "space_group": "Im-3", "property": "the optical frequencies, with the atoms that move in each", "method": {"name": "lattice dynamics at Γ, starting from the crystal as relaxed in optB88-vdW", "program": "VASP 6.6.1", "run_in": "optB88-vdW", "as_run": ["VASP calculated the vibrations at Γ from displacements in optB88-vdW, for the relaxed crystal."], "in_general": "The harmonic frequencies at the zone centre of the primitive cell are calculated in the ground state's own method and magnetic order, for a metal or an insulator. They leave out the longitudinal shift, anharmonicity and the rest of the zone, so they can't show that a crystal is stable. Against 15 or more crystals' measurements, r²SCAN's and HSE06's highest frequency was typically 2 or 3% off, more if soft. Our DFT code gives the force constants, or VASP the forces on displaced atoms, from which our own scripts take them. The scripts impose the crystal's symmetry and the acoustic sum rule, and find the modes."}, "notes": ["VASP calculated the vibrations at Γ from displacements in optB88-vdW, for the relaxed crystal."], "structure": {"cell": {"a": 8.28}, "sites": [["Co", "8c", 0.25, 0.25, 0.25], ["As", "24g", 0, 0.1512, 0.3409]], "relaxed_in": "optB88-vdW", "starting_structure": "a measured one from the Crystallography Open Database"}, "values": {"lowest_optical_vibration_at_Γ_in_cm⁻¹": 115, "highest_vibration_at_Γ_without_the_longitudinal_shift_in_cm⁻¹": 302}, "notes_on_the_results": {"notes": ["Optical vibrations at Γ in cm⁻¹, each with the element that has the largest share of its kinetic energy: 115 (×3, 97% As), 120 (×3, 100% As), 155 (63% As), 158 (×3, 85% As), 162 (×3, 100% As), 175 (×2, 61% As), 182 (×2, 100% As), 194 (×3, 90% As), 203 (100% As), 207 (×3, 100% As), 230 (×3, 62% As), 243 (×3, 100% As), 245 (100% As), 254 (×2, 100% As), 274 (×3, 78% Co), 282 (63% Co), 288 (×3, 61% Co), 295 (×2, 61% Co), 302 (×3, 74% Co).", "Each element's frequency in cm⁻¹, if one of its atoms moved in every primitive cell, all in step, with the other atoms held, as a root mean square over sites and directions: Co 259 and As 197. The root mean square of all the frequencies at Γ, with the three acoustic ones as zero, is 214 cm⁻¹."]}, "run_times": {"this_calculation": ["VASP, optB88-vdW forces in one displaced cell for Γ phonons, 6 runs (16 atoms, 7×7×7 k-mesh): 14 to 58 min each on 16 vCPUs (AMD EPYC), summing to 3.4 h."]}}